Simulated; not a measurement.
{"subject": "Segregation of N as an interstitial to the Σ3 (112)[1-10] symmetric tilt boundary of RuAl (CsCl type)", "series": ["Guests as interstitials at the Σ3 (112)[1-10] symmetric tilt boundary of RuAl (CsCl type), in which the guest changes", "N as an interstitial at the grain boundaries of RuAl (CsCl type), in which the boundary changes"], "method": "Plane-wave PAW r²SCAN, at a cutoff of 510 eV, with no spin–orbit coupling, zero-point energy or entropy. The periodic cell has 176 sites and one guest for every 0.87 nm² of the boundary, 9.9 Å from its images. Its size is fixed, and its second boundary, whose atoms are held, is 13.5 Å away. The learned potential PET-MAD proposed forms at the boundary from 63 starts. r²SCAN relaxed 6 of those forms, mostly the likeliest to be lowest. The perfect crystal, in a cell of 128 sites, was searched likewise. Throughout, the perfect crystal included, the guest is an added atom. It may prefer another sort of site, which isn't compared here. A guest beside a vacancy wasn't tried, and a large one may lie lower there. Relaxations ran to 0.015 eV/Å, looser than the program's default, on 4 k-points with a Gaussian smearing of 0.25 eV. Each energy is a single point on 24 k-points, at a smearing of 0.15 eV, with a search for lower electronic states, extrapolated to no smearing. In those the program solves a few k-points and interpolates to the rest, which isn't its default, and the search's trials take a coarser mesh. The other cells' meshes are about as dense. The other methods are such single points on r²SCAN's lowest structures, scaled to their own volume of RuAl: PBEsol (480 eV, lengths × 0.9975) and RPBE (480 eV, lengths × 1.0131). Neighbours are an element's atoms up to 1.25 times as far as its nearest. A segregation energy is a form's energy less that of the guest's lowest form in the perfect crystal, so a negative one means that the boundary binds it. Whether the guest would dissolve or precipitate isn't tested.", "known_errors": "In our tests on 6 cases in conducting compounds, twice the area moved the lowest segregation energy by 0.03 eV on average (3% of the mean size, and at most 0.05 eV), and the change in the work of separation by 0.02 eV on average (2% of the mean size, and at most 0.03 eV). Harder searches on other potentials found a form over 0.05 eV lower, in the bulk or at the boundary, in 1 of 20 random cases, and on the faces in 1 of 20. The wider cells were of NiAl, RuAl and TiN, the searches were in those, ZrN and TaN, and neither had a silicide or an antisite. An added guest in a conducting compound has many forms. ", "lab_check": "Too few measurements could be compared to pass or fail our segregation energies in conducting compounds. Against the only one, a loosely measured free energy in NiAl, r²SCAN bound the guest too strongly, by 438% of the measured size.", "clean_boundary": {"method": "r²SCAN", "crystal": "CsCl type", "sigma": 3, "disorientation_deg": 60.0, "energy_J_m2": 0.633, "excess_volume_A": 0.14, "work_of_separation_J_m2": 4.86, "roomiest_hole_radius_A": 1.87, "roomiest_hole_radius_in_the_bulk_A": 1.67, "repeat_in_coincidence_cells": 1, "found_by": "A search of 1,492 trials on interatomic potentials, ranked by the learned PET-MAD, varied the grains' slide, the boundary's number of atoms and its repeat, at the crystal's composition. r²SCAN relaxed the lowest candidates, and this is the lowest of those that ended soundly, or the simplest that ties with it."}, "doubts": ["Some of these results are doubtful; see the notes after them."], "in_the_perfect_crystal": [{"form": "interstitial", "r²SCAN": {"nearest_site_of_the_clean_cell_A": 1.49, "guest_to_neighbours_A": {"Al": [1.83, 1.83], "Ru": [2.1, 2.1, 2.1, 2.1]}, "guest_Voronoi_volume_A3": 8.0, "largest_move_of_the_host_A": 0.33, "guest_Bader_charge_e": -1.75}}], "at_the_boundary": [{"form": "interstitial, on the plane", "such_places_per_nm2": 4.59, "r²SCAN": {"nearest_site_of_the_clean_cell_A": 1.74, "guest_to_neighbours_A": {"Al": [1.95, 1.95], "Ru": [1.99, 1.99, 2.07, 2.08]}, "guest_Voronoi_volume_A3": 8.1, "largest_move_of_the_host_A": 0.21, "guest_Bader_charge_e": -1.64, "segregation_energy_eV": -1.01}}, {"form": "interstitial, 1.2 Å from the plane", "such_places_per_nm2": 9.18, "r²SCAN": {"nearest_site_of_the_clean_cell_A": 1.54, "guest_to_neighbours_A": {"Al": [1.85, 1.85], "Ru": [2.09, 2.09, 2.09, 2.09]}, "guest_Voronoi_volume_A3": 8.1, "largest_move_of_the_host_A": 0.31, "guest_Bader_charge_e": -1.75, "segregation_energy_eV": 0.01}}, {"form": "interstitial, 3.1 Å from the plane", "such_places_per_nm2": 18.35, "r²SCAN": {"nearest_site_of_the_clean_cell_A": 1.49, "guest_to_neighbours_A": {"Al": [1.82, 1.83], "Ru": [2.1, 2.1, 2.1, 2.12]}, "guest_Voronoi_volume_A3": 8.1, "largest_move_of_the_host_A": 0.33, "guest_Bader_charge_e": -1.77, "segregation_energy_eV": 0.01}}, {"form": "interstitial, 3.7 Å from the plane", "such_places_per_nm2": 9.18, "r²SCAN": {"nearest_site_of_the_clean_cell_A": 1.43, "guest_to_neighbours_A": {"Al": [1.83, 1.83], "Ru": [2.09, 2.09, 2.11, 2.13]}, "guest_Voronoi_volume_A3": 8.1, "largest_move_of_the_host_A": 0.39, "guest_Bader_charge_e": -1.76, "segregation_energy_eV": 0.09}}, {"form": "interstitial, 2.5 Å from the plane", "such_places_per_nm2": 9.18, "r²SCAN": {"nearest_site_of_the_clean_cell_A": 1.4, "guest_to_neighbours_A": {"Al": [1.83, 1.85], "Ru": [2.04, 2.12, 2.12, 2.12]}, "guest_Voronoi_volume_A3": 8.1, "largest_move_of_the_host_A": 0.44, "guest_Bader_charge_e": -1.76, "segregation_energy_eV": 0.1}}, {"form": "interstitial, on the plane", "such_places_per_nm2": 9.18, "r²SCAN": {"nearest_site_of_the_clean_cell_A": 1.58, "guest_to_neighbours_A": {"Al": [1.89, 1.93, 1.94], "Ru": [2.13, 2.13, 2.32]}, "guest_Voronoi_volume_A3": 8.6, "largest_move_of_the_host_A": 0.31, "guest_Bader_charge_e": -1.95, "segregation_energy_eV": 0.22}}], "lowest_form": {"segregation_energy_eV": {"r²SCAN": -1.01, "PBEsol": -1.06, "RPBE": -0.96}, "agreement": "The methods agree on the sign. In r²SCAN, PBEsol and RPBE the boundary binds the guest. They span 0.10 eV, or 9% of the largest."}, "cohesion": {"method": "The cell is parted at the weakest cut that was found for the clean boundary (others may be as weak) by 13 Å of vacuum, with a dipole correction, and relaxed. The change in the work of separation is the guest's energy on the faces less that in its lowest form at the boundary (Rice and Wang's measure), so a positive one strengthens it and a negative one embrittles it. This is ideal brittle parting, with no plasticity, and it matters only as far as the guest gathers there. r²SCAN relaxed 3 of the potential's forms on the faces.", "lab_check": "Too few measurements could be compared to pass or fail our changes to cohesion in conducting compounds. r²SCAN had the right sign for 0 of 2 guests that mechanical tests find to strengthen NiAl's boundaries, or for 2 of 2 with the guest left where the cut finds it. No other compound was checked.", "doubts": ["Some of these results are doubtful; see the notes after them."], "with_the_guest_in_its_lowest_form_on_or_just_under_either_face": {"form": "added, 0.3 Å beyond the outermost plane of a face that ends in Al and Ru", "r²SCAN": {"guest_to_neighbours_A": {"Ru": [1.92, 1.93, 2.01], "Al": [2.02]}, "largest_move_of_the_host_A": 0.22, "guest_Bader_charge_e": -1.17, "change_in_work_function_eV": 0.06, "segregation_energy_eV": -1.54}, "change_in_work_of_separation_eV_per_guest": {"r²SCAN": -0.53, "PBEsol": -0.73, "RPBE": -0.77}, "at_this_coverage": {"r²SCAN": {"J_m2": -0.1, "percent_of_the_clean_work": -2.0}}, "agreement": "The methods agree on the sign. In r²SCAN, PBEsol and RPBE it lowers the work of separation of the boundary. They span 0.24 eV, or 31% of the largest."}, "with_the_guest_left_where_that_cut_finds_it": "the same form", "notes_on_the_results": {"doubts": ["In r²SCAN, on the faces, the cell without the guest is magnetic, which may be an artefact."]}}, "structure": {"about": "The lowest form at the boundary, relaxed in r²SCAN, in Å, from the guest outwards. The boundary is normal to z.", "cell": [[8.437, 5.167, 0.0], [-8.437, 5.167, 0.0], [0.0, 0.0, 27.069]], "atoms": "N 0.00 0.00 0.00; Al 0.00 1.22 -1.52; Al 0.00 1.22 1.52; Ru 0.00 -1.48 -1.34; Ru 0.00 -1.48 1.34; Ru 2.07 0.10 0.00; Ru -2.07 0.10 0.00; Al -2.11 -2.50 0.00; Al 2.11 -2.49 0.00; Al -2.13 -0.59 -2.57; Al 2.13 -0.59 -2.57; Al 2.13 -0.59 2.57; Al -2.13 -0.59 2.57; Al -2.14 2.74 0.00; Al 2.14 2.74 0.00; Ru 0.00 0.22 -3.77; Ru 0.00 0.22 3.77; Ru -2.13 1.99 -2.47; Ru -2.13 1.99 2.47; Ru 2.13 1.99 -2.47; Ru 2.13 1.99 2.47; Ru 0.00 3.71 -1.26; Ru 0.00 3.71 1.26; Al 0.00 -4.08 1.36; Al 0.00 -4.08 -1.35; Al 0.00 -2.37 -3.79; Al 0.00 -2.37 3.79; Ru -2.10 -3.18 2.47; Ru 2.10 -3.17 2.47; Ru 2.10 -3.18 -2.47; Ru -2.10 -3.18 -2.47; Al -4.22 1.08 1.37; Al 4.22 1.08 -1.37; Al -4.22 1.08 -1.37; Al 4.22 1.08 1.37; Ru -4.19 -1.47 -1.27; Ru 4.19 -1.47 1.27; Ru -4.20 -1.47 1.27; Ru 4.20 -1.47 -1.27; Al 0.00 2.81 -3.77; Al 0.00 2.81 3.77; Al -2.11 1.10 -4.94; Al 2.11 1.10 -4.94; Al -2.11 1.10 4.94; Al 2.11 1.10 4.94; Ru 2.11 -1.49 -4.96; Ru -2.11 -1.49 -4.96; Ru 2.11 -1.49 4.96; Ru -2.11 -1.49 4.96; Ru -4.23 0.22 -3.75; Ru 4.23 0.22 -3.75; Ru 4.23 0.22 3.76; Ru -4.23 0.22 3.76; Al -4.20 -2.37 3.76; Al -4.21 -2.37 -3.76; Al 4.21 -2.37 -3.76; Al 4.21 -2.37 3.76; Ru 0.00 -4.95 3.75; Ru 0.00 -4.95 -3.74; Al 0.00 -0.66 -6.20; Al 0.00 -0.66 6.20; Ru 6.32 0.15 0.00; Ru -6.32 0.15 0.00; Ru 0.00 1.93 -6.18; Ru 0.00 1.93 6.19; Ru -2.12 3.67 -4.94; Ru 2.12 3.67 -4.94; Ru -2.11 3.67 4.94; Ru 2.12 3.67 4.94; Al -6.32 -0.60 -2.52; Al -6.32 -0.60 2.52; Al 6.32 -0.60 2.52; Al 6.32 -0.60 -2.52; Ru 0.00 -3.24 -6.19; Ru 0.00 -3.24 6.19; Al 4.22 -0.65 -6.18; Al -4.22 -0.65 -6.18; Al -4.22 -0.65 6.19; Al 4.22 -0.65 6.19; Al 0.00 4.51 -6.17; Al 0.00 4.51 6.18; Ru 2.11 0.24 -7.38; Ru -2.11 0.24 -7.38; Ru 2.11 0.24 7.38; Ru -2.11 0.24 7.38; Ru -4.22 1.93 -6.18; Ru 4.22 1.93 -6.18; Ru 4.22 1.93 6.18; Ru -4.22 1.93 6.18; Al 2.11 -2.35 -7.38; Al -2.11 -2.35 -7.38; Al 2.11 -2.35 7.38; Al -2.11 -2.35 7.38; Al -6.33 1.10 -4.93; Al 6.33 1.10 -4.93; Al 6.33 1.10 4.93; Al -6.33 1.10 4.93; Al 2.11 2.82 -7.37; Al -2.11 2.82 -7.37; Al 2.11 2.82 7.37; Al -2.11 2.82 7.37; Al 0.00 1.07 -8.62; Al 0.00 1.07 8.63; Ru 0.00 -1.51 -8.62; Ru 0.00 -1.51 8.62; Ru 0.00 3.66 -8.61; Ru 0.00 3.66 8.61; Al 0.00 -4.10 -8.63; Al 0.00 -4.10 8.63; Al 4.22 1.07 -8.62; Al -4.22 1.07 -8.62; Al 4.22 1.07 8.62; Al -4.22 1.07 8.62; Ru 4.22 -1.51 -8.61; Ru -4.22 -1.51 -8.61; Ru 4.22 -1.51 8.61; Ru -4.22 -1.51 8.61; Ru 6.33 0.24 -7.37; Ru -6.33 0.24 -7.37; Ru 6.33 0.24 7.38; Ru -6.33 0.24 7.38; Al 2.11 -0.63 -9.79; Al -2.11 -0.63 -9.79; Al 2.11 -0.63 9.80; Al -2.11 -0.63 9.80; Ru 2.11 1.95 -9.80; Ru -2.11 1.95 -9.80; Ru 2.11 1.95 9.80; Ru -2.11 1.95 9.80; Ru 2.11 -3.22 -9.80; Ru -2.11 -3.22 -9.80; Ru 2.11 -3.22 9.81; Ru -2.11 -3.22 9.81; Ru 0.00 0.18 -11.08; Ru 0.00 0.18 11.09; Al 0.00 -2.40 -11.02; Al 0.00 -2.40 11.03; Al 0.00 2.76 -11.02; Al 0.00 2.76 11.02; Al 6.33 -0.63 -9.79; Al 6.33 -0.63 9.80; Al -6.33 -0.63 -9.79; Al -6.33 -0.63 9.80; Ru 4.22 0.18 -11.08; Ru -4.22 0.18 -11.08; Ru 4.22 0.18 11.08; Ru -4.22 0.18 11.08; Al 4.22 -2.40 -11.02; Al -4.22 -2.40 -11.02; Al 4.22 -2.40 11.02; Al -4.22 -2.40 11.02; Ru 0.00 -4.99 -11.08; Ru 0.00 -4.99 11.09; Al -2.11 1.07 -12.17; Al 2.11 1.07 -12.17; Al -2.11 1.07 12.17; Al 2.11 1.07 12.17; Ru -2.11 -1.53 -12.28; Ru 2.11 -1.53 -12.28; Ru -2.11 -1.53 12.28; Ru 2.11 -1.53 12.28; Ru -2.11 3.63 -12.28; Ru 2.11 3.63 -12.28; Ru -2.11 3.63 12.28; Ru 2.11 3.63 12.28; Al 0.00 -0.55 -13.53; Ru 0.00 2.01 -13.53; Al -6.33 1.07 -12.17; Al 6.33 1.07 -12.17; Al -6.33 1.07 12.17; Al 6.33 1.07 12.17; Ru 0.00 -3.15 -13.53; Al -4.22 -0.55 -13.53; Al 4.22 -0.55 -13.53; Al 0.00 4.62 -13.53; Ru -4.22 2.01 -13.53; Ru 4.22 2.01 -13.53"}, "notes_on_the_results": {"doubts": ["In r²SCAN, at the boundary, the cell without the guest is magnetic, which may be an artefact."]}, "run_times": ["relaxations with the learned potential PET-MAD, which propose the guest's sites, 3 runs (128 to 176 atoms): 101 to 240 s each on 16 vCPUs (AMD EPYC).", "r²SCAN relaxation, 10 runs (128 to 177 atoms): 128 to 377 s each on 8 vCPUs (AMD EPYC).", "r²SCAN single point, with a search for lower electronic states, in the DFT code, 6 runs (128 to 177 atoms): 37 to 128 s each on one H200.", "PBEsol stresses of the perfect crystal, for its lattice, in the DFT code (2 atoms): 5 s on 16 vCPUs (AMD EPYC).", "PBEsol single point, with a search for lower electronic states, in the DFT code, 2 runs (129 to 177 atoms): 23 to 43 s each on one H100.", "PBEsol single point, with a search for lower electronic states, in the DFT code, 4 runs (128 to 177 atoms): 22 to 29 s each on one H200.", "RPBE stresses of the perfect crystal, for its lattice, in the DFT code (2 atoms): 5 s on 16 vCPUs (AMD EPYC).", "RPBE single point, with a search for lower electronic states, in the DFT code, 4 runs (129 to 177 atoms): 22 to 48 s each on one H200.", "RPBE single point, with a search for lower electronic states, in the DFT code, 2 runs (128 to 177 atoms): 24 to 32 s each on one H100.", "r²SCAN single point, with a search for lower electronic states, in the DFT code, 5 runs (176 to 177 atoms): 108 to 129 s each on one H100.", "r²SCAN relaxation (176 atoms): 28 s on one H100.", "r²SCAN relaxation, 4 runs (176 to 177 atoms): 30 to 37 s each on one H200."]}